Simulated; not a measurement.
{"formula": "LaY15O24", "space_group": "C2", "property": "surface energy and band edges", "of": {"face": "(0 0 1)", "terminations": ["YO2, with O at 0.10 Å beneath it as cut", "YO3, with 2 Y at 0.22 Å beneath it as cut"]}, "method": {"name": "r²SCAN on a slab, with HSE06 for the band edges that are marked so", "program": "dft", "known_error": "In our tests on ten faces, ionisation energies were on average 0.4 eV off in HSE06 and 0.8 in r²SCAN, and up to 1.1 and 1.7 too low (MgO), and seven faces' affinities 0.3 and 0.4 eV off on average, and up to 0.9 and 1.2; the surface energy is untested."}, "notes": ["The band edges are the crystal's own, and leave out the face's states in the gap, which either side may hold.", "The cut breaks 15.0 Y–O (2.23 to 2.36 Å) bonds per nm², for the two new faces together.", "The slab's two sides differ, so its energy and stress are their means, and any pair of numbers is in the order of the terminations.", "The slab is bare and stoichiometric. A learned potential (PET-OMat) chose its cut and starting positions, from which r²SCAN relaxed it, with its middle held. A reconstruction may have been missed.", "The remaining notes are on the crystal's structure and ground state.", "The gap in r²SCAN is typically 20 to 30% too narrow, by our tests."], "caution": "Some of these results are doubtful; see the notes after them.", "structure": {"cell": {"a": 15.03, "b": 10.663, "c": 10.654, "beta": 134.82}, "sites": [["La", "2a", 0, 0.0006, 0], ["Y", "2a", 0, 0.5058, 0], ["Y", "2b", 0, 0.4396, 0.5], ["Y", "2b", 0, 0.9404, 0.5], ["Y", "4c", 0.0324, 0.7202, 0.2847], ["Y", "4c", 0.0342, 0.2244, 0.7833], ["Y", "4c", 0.2473, 0.2197, 0.745], ["Y", "4c", 0.2476, 0.4712, 0.5282], ["Y", "4c", 0.2491, 0.4733, 0.033], ["Y", "4c", 0.2486, 0.7244, 0.7482], ["O", "4c", 0.1087, 0.0923, 0.7068], ["O", "4c", 0.1094, 0.3534, 0.0115], ["O", "4c", 0.1092, 0.5925, 0.5117], ["O", "4c", 0.1159, 0.8459, 0.2209], ["O", "4c", 0.117, 0.3217, 0.4773], ["O", "4c", 0.1201, 0.6255, 0.981], ["O", "4c", 0.1195, 0.8224, 0.7605], ["O", "4c", 0.1243, 0.1264, 0.2712], ["O", "4c", 0.1506, 0.5792, 0.2806], ["O", "4c", 0.151, 0.8633, 0.5222], ["O", "4c", 0.1537, 0.3634, 0.7831], ["O", "4c", 0.158, 0.0887, 0.0239]], "relaxed_in": "r²SCAN", "starting_structure": "a guess, made by putting other elements into another crystal's structure, and relaxing or resizing it with learned potentials", "slab": {"atoms": 120, "thickness_A": 22.7, "surface_cell": {"a": 9.21, "b": 9.21, "gamma": 109.3}}}, "values": {"mean_surface_energy_J_per_m2": 1.32, "ionisation_energy_eV": [5.11, 5.23], "electron_affinity_eV": [0.59, 0.71], "ionisation_energy_hse06_eV": [5.79, 5.9], "electron_affinity_hse06_eV": [0.27, 0.38], "filled_surface_states_above_valence_top_eV": 0.31, "empty_surface_states_below_conduction_bottom_eV": 0.64, "mean_tensile_surface_stress_averaged_over_directions_N_per_m": 0.2, "outer_atoms_move_out_from_slab_middle_A": [{"Y": -0.18, "O": -0.06}, {"O": -0.09, "Y": -0.19}]}, "ground_state": {"method": "r²SCAN", "program": "dft", "energy_above_hull_meV_per_atom": 7, "magnetic_order": "none"}, "notes_on_the_results": {"notes": ["The lowest of the face's empty states lies only 1.23 eV under the lower of the two vacuum levels. If it's on that side, it may reach well outside the face.", "Another cut of this face gives 1.27 J/m², as the mean of its two sides."]}, "run_times": {"this_property": ["The learned potential PET-OMat, first guess at the structure, which DFT may not use (40 atoms): 8 s on 4 vCPUs (Intel Xeon).", "The learned potential PET-OMat, screening and relaxations of candidate slabs, 5 runs: from 66 s (at most 128 atoms, 1 face) to 5.9 min (at most 128 atoms, 12 faces) on 16 vCPUs, summing to 14 min.", "r²SCAN single point, 20 runs: from 13 s (40 atoms, 32 k-points) to 2.7 min (240 atoms, 4 k-points, cell with vacuum) on 16 vCPUs, summing to 23 min.", "r²SCAN relaxation in a fixed cell, 6 runs (4 k-points, cell with vacuum): from 30 s (80 atoms, 4 steps) to 4.8 min (240 atoms, 5 steps) on 16 vCPUs (AMD EPYC), summing to 11 min.", "r²SCAN single point with band energies, 3 runs (bands at 14 k-points, cell with vacuum): from 2.5 min (120 atoms, 9 k-points) to 12 min (240 atoms, 4 k-points) on 16 vCPUs, summing to 18 min.", "r²SCAN single point with band energies, 2 runs (40 atoms, bands at 1 k-point): 14 s (2×2×2 k-mesh) and 23 s (16 k-points) on 4 vCPUs (AMD EPYC).", "HSE06 single point with band energies (40 atoms, 2×2×2 k-mesh, bands at 2 k-points): 49 s on 16 vCPUs (AMD EPYC).", "HSE06 single point, 3 runs (cell with vacuum): from 1.8 min to 2.2 min (both of those: 80 atoms, 4 k-points) on 16 vCPUs (AMD EPYC), summing to 6.1 min.", "Together these used 19 vCPU-hours.", "These runs were for 7 cuts of its faces together."]}}